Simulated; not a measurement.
{"formula": "NaYTe4O10", "space_group": "P4_2/nbc", "property": "an insulator's quasiparticle gap, as photoemission measures it", "method": {"name": "G₀W₀, starting from the crystal as relaxed in r²SCAN", "program": "dft", "settings": {"start": "PBE"}, "as_run": ["G₀W₀ from PBE, by the DFT code, on the structure that r²SCAN relaxed in the DFT code, with the screening's full dependence on frequency and without spin–orbit coupling or phonons."], "by_quantity": ["band gap, least direct gap: G₀W₀ from PBE"], "in_general": "One step of many-body perturbation theory corrects a starting functional's band edges for screened exchange and correlation. Excitons, phonons and spin–orbit coupling, which usually lower absorption edges, are left out. Started from r²SCAN it averaged 0.1 eV above 24 simple solids' measured gaps, and started from HSE06 0.3, scattering by 0.2. From r²SCAN, shallow filled d levels left gaps too narrow, by 1.4 eV in CuCl and 0.5 in ZnO, probably partly because our basis is incomplete. The DFT code calculates the quasiparticle levels. Our own scripts extrapolate them in plane waves and k-points, interpolate the corrections onto the crystal's denser bands, and for heavy atoms may estimate spin–orbit coupling from its effect in r²SCAN.", "caveats": ["One step of GW depends on its start. From PBE it usually leaves gaps too narrow, most with shallow filled d levels, or where it more than doubles PBE's gap."]}, "notes": ["G₀W₀ from PBE, by the DFT code, on the structure that r²SCAN relaxed in the DFT code, with the screening's full dependence on frequency and without spin–orbit coupling or phonons."], "structure": {"origin_choice": 2, "cell": {"a": 8.987, "c": 13.429}, "sites": [["Na", "4c", 0.25, 0.25, 0.25], ["Y", "4a", 0.25, 0.25, 0], ["Te", "16k", 0.0343, 0.5574, 0.1208], ["O", "8j", 0.5473, 0.5473, 0.25], ["O", "16k", 0.0299, 0.1245, 0.9477], ["O", "16k", 0.0936, 0.1695, 0.3716]], "relaxed_in": "r²SCAN", "starting_structure": "a measured one from the Crystallography Open Database"}, "values": {"band_gap_by_G₀W₀_from_PBE_in_eV": 5.08, "least_direct_gap_by_G₀W₀_from_PBE_in_eV": 5.08, "excess_of_the_least_direct_gap_over_the_band_gap_by_G₀W₀_from_PBE_in_eV": 0}, "notes_on_the_results": {"notes": ["Band gap by G₀W₀: 5.08 eV, direct, at Γ. Other k-points, in another valley or along a flat band, lie so near an edge in energy that whether the gap is direct is too close to tell. Taken at face value, the valence band is 0.02 eV lower at a point near k = (0.2, 0, 0.5) than at Γ. Here k is in the reciprocal axes of the conventional cell.", "In PBE, G₀W₀'s two edge states lie 3.30 eV apart. With bare exact exchange in place of PBE's exchange and correlation they would lie 11.4 eV apart, so screening takes back 6.3 eV. The quasiparticles' weights Z are 0.76 at the top and 0.81 at the bottom.", "Convergence: 8 k-points, with the screening and the empty bands cut off at 100 eV, give an unconverged 4.80 eV. Extrapolating the mesh, from 4 and 8 points, changes that by −0.01 eV. Extrapolating the basis, by runs with harder PAW files and cutoffs of up to 260 eV on a coarser mesh, and by a remainder that is fitted to higher cutoffs in small cells, changes it by +0.29 eV. The numerical error is about ±0.07 eV, mostly from the basis.", "Spin–orbit coupling narrows r²SCAN's gap by 0.04 eV."], "on_the_method": {"caveats": ["The numerical error is about ±0.07 eV, mostly from the basis."], "uncertainty_of_the_calculation": {"band gap": "0.07 eV"}}}, "run_times": {"this_calculation": ["G₀W₀@PBE quasiparticle energies with their ground state, 4 runs (64 atoms): from 22 min (8 k-points, 2,751 bands, 100 eV screening cutoff) to 2.2 h (1 k-point, 10,614 bands, 260 eV screening cutoff) on 60 vCPUs (AMD EPYC), summing to 3.5 h.", "G₀W₀@PBE quasiparticle energies with their ground state, 2 runs (64 atoms, 1 k-point): 6.7 min (2,751 bands, 100 eV screening cutoff) and 7.1 min (2,938 bands, 105 eV screening cutoff) on 16 vCPUs.", "r²SCAN single point with band energies (64 atoms, 8 k-points, bands at 1 k-point): 29 s on 4 vCPUs (AMD EPYC).", "r²SCAN single point with band energies (64 atoms, 8 k-points, bands at 2 k-points): 10 s on 16 vCPUs (AMD EPYC).", "r²SCAN+SOC single point with band energies (64 atoms, 8 k-points, with a search for the band edges over many further k-points): 68 s on 16 vCPUs (AMD EPYC).", "Together these used 215 vCPU-hours."]}}